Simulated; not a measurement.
{"material": "amorphous Zr₂Al₂O₇", "defect": "W in place of Zr", "method": "These results are calculated by density functional theory, in the hybrid HSE06 unless a key names another functional. The film is modelled by 6 periodic cells, with no surface, which were chosen from 8 for a low energy and a wide gap. First the learned potential PET-MAD-S 1.6 quenched them from the melt at about 60 K/ps, with springs to keep hot anions from pairing. r²SCAN then aged each by keeping whichever of over 100 local disturbances lowered it, and r²SCAN+rVV10 relaxed it to zero stress. Plain r²SCAN then relaxed its atoms once more. Each site is a random Zr atom of a cell. The film only relaxes about the defect, and isn't melted or annealed with it, so an impurity that was there during growth may be bonded otherwise. Our plane-wave PAW DFT code relaxed each charge at fixed volume and spin, first in r²SCAN (500 eV) from distorted starts and from the neighbouring charges' structures, and then in HSE06 (450 eV) from the best of those, at Γ. Spin–orbit coupling and zero-point motion are left out. Charged cells have Kumagai and Oba's correction, and vertical levels that of Gake et al., both in our own code, with the film's dielectric constants from perturbation theory in r²SCAN, at Γ in one to three of its cells.", "known_error": "In our tests, mostly on vacancies, H and main-group guests in oxides and nitrides, a site's thermodynamic level in HSE06 moved by 0.05 eV in VASP at the same structures (root mean square), by 0.2 in a cell four times as large, and by 0.2 with 60% more starts, which moved a mean of six sites by 0.1. Most hardly moved, and a few by 1 eV or more. Those starts moved HSE06's vertical levels by 0.4 eV, and formation energies in both HSE06 and r²SCAN by 0.2, apart from two sites in Si₃N₄. Where we compared them, HSE06's gaps of such cells lay from about 1.5 eV under measured ones (SiO₂ and AlN) to about 1 over (Nb₂O₅), so whether a level near an edge is in a real film's gap isn't settled.", "check_against_measurements": "In HSE06, eleven vertical levels in amorphous oxides were 0.9 eV from measured absorption, photoemission and detrapping energies (root mean square), which misses our bar of 0.6, though an absorption also has the attraction that these leave out. The error in a change was 1.2 eV, against 2.1 for predicting none. HSE06's thermodynamic levels in two silicate glasses failed against redox potentials in melts: under 80% of pairs were in order, and changes were worse than predicting none. A melt compensates each charge and these cells don't, and the errors follow the defect's charge, by about 1 eV for each unit.", "definitions": "A level is the Fermi level at which two relaxed charges are equal in energy, whatever barrier lies between them. A vertical level keeps the atoms of its first charge, and has no attraction between electron and hole. Each method's edges are its own highest filled and lowest empty levels of the same cell with nothing added. They can be tail states, and they and the film's own traps can lie on the miscoordinated atoms that a fast quench leaves. U is the level at which a charge gains an electron less that at which it loses one. It is given only at sites where every carrier is on or beside the defect, and the spin on the W changes in both steps with no bond between anions made or broken, so its mean needn't be the difference of the mean levels. A carrier counts as spread if under about half of it lies in a sphere of 15 atoms' volume. So small a cell can't hold a shallow, hydrogen-like state. A state with no unpaired electron is spin-restricted. Each method has its own state of each charge, which is the lowest that it found, except that one with a spread carrier has to be 0.7 eV lower to count, and one with a carrier trapped elsewhere 0.5 eV. Charges that weren't tried can be lower, as the film itself can trap further carriers. A bond is any contact within 0.45 Å of the covalent radii's sum that no third atom bridges at over 80°. Formation energies have the Fermi level at the method's own valence edge, and exchange atoms with bcc W and ω-Zr. They leave out what the glass itself gained, where undoing the defect shows a gain. If the W held all the change, its formal valence would be the charge plus 4. An atom's spin or share is that in its Voronoi cell.", "charges_tried": ["+2", "+1", "0", "−1"], "site": "5 of 6", "place_angstrom": [10.55, 0.92, 3.88], "bonds_of_the_Zr_that_was_there_in_r2scan": "O at 1.96, O at 2.03, O at 2.05, O at 2.06, O at 2.09 Å", "the_host_cells_atoms_by_number_of_bonds_in_r2scan": {"Al": {"4": 6, "5": 8, "6": 6}, "O": {"2": 1, "3": 45, "4": 22, "5": 2}, "Zr": {"5": 1, "6": 5, "7": 12, "8": 2}}, "structure_before_relaxing_made_from_the_r2scan_host": {"lattice_angstrom": [[10.869, -0.009, 0.049], [-0.009, 10.993, -0.006], [0.049, -0.006, 10.431]], "positions_angstrom": {"Al1": [4.54, 2.2, 2.85], "Al2": [7.23, 6.58, 1.4], "Al3": [8.77, 4.85, 7.53], "Al4": [7.01, 7.08, 8.87], "Al5": [2.07, 6.8, 0.19], "Al6": [7.71, 7.57, 6.02], "Al7": [2.4, 2.73, 5.15], "Al8": [10.61, 6.17, 1.85], "Al9": [3.78, 3.19, 8.09], "Al10": [0.81, 1.35, 6.95], "Al11": [2.2, 9.69, 9.17], "Al12": [6.32, 4.21, 2.94], "Al13": [1.89, 7.08, 7.37], "Al14": [0.9, 4.27, 7.18], "Al15": [6.48, 4.08, 9.86], "Al16": [10.73, 0.27, 9.33], "Al17": [2.63, 1.6, 0.32], "Al18": [9.0, 5.16, 4.29], "Al19": [6.86, 0.26, 3.56], "Al20": [4.09, 6.06, 8.89], "O21": [10.3, 10.08, 3.22], "O22": [1.22, 5.75, 6.29], "O23": [7.69, 0.36, 1.95], "O24": [5.91, 7.18, 5.48], "O25": [10.47, 1.78, 8.33], "O26": [1.42, 1.98, 3.73], "O27": [4.53, 3.98, 2.56], "O28": [4.63, 10.39, 7.67], "O29": [9.18, 8.86, 5.87], "O30": [0.25, 7.78, 7.9], "O31": [10.21, 2.39, 2.43], "O32": [8.55, 1.32, 4.14], "O33": [1.42, 8.1, 5.55], "O34": [4.32, 8.1, 2.23], "O35": [5.29, 10.44, 3.0], "O36": [7.63, 3.9, 8.44], "O37": [5.32, 7.36, 8.68], "O38": [1.88, 6.07, 2.02], "O39": [0.51, 9.73, 10.02], "O40": [10.82, 4.63, 1.04], "O41": [3.54, 6.63, 4.18], "O42": [6.42, 0.64, 5.35], "O43": [9.19, 2.91, 10.43], "O44": [3.74, 6.48, 6.97], "O45": [0.26, 7.19, 0.34], "O46": [8.87, 6.48, 2.0], "O47": [2.47, 8.55, 0.35], "O48": [7.41, 9.53, 4.18], "O49": [6.85, 8.86, 7.02], "O50": [2.08, 10.28, 2.38], "O51": [0.95, 1.31, 10.34], "O52": [6.52, 2.17, 9.91], "O53": [3.2, 10.86, 10.04], "O54": [3.78, 2.18, 9.52], "O55": [10.35, 4.6, 8.26], "O56": [3.42, 3.81, 6.41], "O57": [3.84, 1.22, 1.6], "O58": [3.95, 1.98, 4.45], "O59": [6.32, 2.14, 3.16], "O60": [8.75, 4.31, 5.85], "O61": [2.49, 1.23, 6.31], "O62": [0.74, 2.95, 6.05], "O63": [5.01, 1.94, 7.36], "O64": [8.09, 3.92, 3.42], "O65": [10.67, 5.2, 3.64], "O66": [2.02, 3.2, 0.94], "O67": [2.32, 4.39, 4.16], "O68": [6.96, 5.92, 10.2], "O69": [0.12, 7.64, 2.97], "O70": [9.61, 9.98, 8.11], "O71": [7.2, 0.06, 8.56], "O72": [9.12, 0.4, 10.19], "O73": [4.91, 4.48, 8.81], "O74": [3.83, 6.16, 0.27], "O75": [8.26, 1.65, 6.8], "O76": [1.89, 3.52, 8.45], "O77": [9.44, 9.06, 1.13], "O78": [2.25, 6.23, 8.94], "O79": [1.17, 10.76, 7.96], "O80": [8.04, 6.51, 7.5], "O81": [5.61, 10.26, 0.19], "O82": [6.89, 3.91, 1.23], "O83": [6.0, 4.2, 4.88], "O84": [10.73, 0.31, 5.83], "O85": [6.07, 6.02, 2.65], "O86": [2.76, 8.61, 7.89], "O87": [4.41, 9.47, 5.24], "O88": [7.09, 8.33, 1.95], "O89": [8.47, 6.82, 4.56], "O90": [7.97, 8.31, 9.63], "Zr91": [5.14, 0.71, 9.17], "Zr92": [4.37, 0.57, 5.95], "Zr93": [3.9, 10.02, 1.46], "Zr94": [7.96, 10.5, 6.7], "Zr95": [8.28, 1.89, 8.83], "Zr96": [4.37, 5.26, 5.45], "Zr97": [0.68, 9.19, 1.63], "Zr98": [0.15, 9.37, 6.51], "Zr99": [9.99, 8.29, 9.5], "Zr100": [1.05, 3.66, 2.59], "Zr101": [7.61, 10.09, 0.36], "Zr102": [0.35, 3.29, 9.92], "Zr103": [8.88, 8.44, 3.13], "Zr104": [4.71, 8.46, 6.99], "Zr105": [7.42, 2.65, 5.23], "Zr106": [8.27, 2.4, 1.75], "Zr107": [3.98, 5.94, 2.19], "Zr108": [5.53, 8.5, 3.76], "Zr109": [1.43, 6.46, 4.34], "W110": [10.55, 0.92, 3.88]}}, "gap_in_hse06_ev": 4.98, "gap_in_r2scan_ev": 3.8, "levels": [{"charges": "+2/+1", "above_valence_edge_in_hse06_ev": 2.92, "below_conduction_edge_in_hse06_ev": 2.05, "above_valence_edge_in_r2scan_ev": 2.28}, {"charges": "+1/0", "above_valence_edge_in_hse06_ev": 3.61, "below_conduction_edge_in_hse06_ev": 1.37, "above_valence_edge_in_r2scan_ev": 2.7}, {"charges": "0/−1", "above_valence_edge_in_hse06_ev": 3.62, "below_conduction_edge_in_hse06_ev": 1.35, "above_valence_edge_in_r2scan_ev": 2.87}], "vertical_levels": [{"from_charge": "+2", "to_charge": "+1", "above_valence_edge_in_hse06_ev": 4.05, "below_conduction_edge_in_hse06_ev": 0.92}, {"from_charge": "+1", "to_charge": "+2", "above_valence_edge_in_hse06_ev": 1.7, "below_conduction_edge_in_hse06_ev": 3.28}, {"from_charge": "+1", "to_charge": "0", "above_valence_edge_in_hse06_ev": 4.83, "below_conduction_edge_in_hse06_ev": 0.14}, {"from_charge": "0", "to_charge": "+1", "above_valence_edge_in_hse06_ev": 2.31, "below_conduction_edge_in_hse06_ev": 2.66}, {"from_charge": "−1", "to_charge": "0", "above_valence_edge_in_hse06_ev": 2.57, "below_conduction_edge_in_hse06_ev": 2.41}], "u_by_charge_in_hse06_ev": {"+1": 0.69, "0": 0.01}, "states_in_hse06": [{"charge": "+2", "unpaired_electrons": 0, "lowest_of_the_charges_tried_at_fermi_levels": "below 2.92 eV", "formation_energy_in_r2scan_ev": 0.74, "correction_included_in_hse06_ev": 0.38, "bonds_of_the_added_W": "O at 1.76, O at 1.82, O at 1.83, O at 1.90, O at 1.94 Å", "other_minima": [{"uncorrected_energy_over_this_in_hse06_ev": 0.26, "unpaired_electrons": 0}], "unpaired_electrons_tried_in_either_method": [0], "starts": {"HSE06": 2, "r²SCAN": 9}, "largest_force_ev_per_angstrom": 0.018, "relaxed_positions_of_atoms_that_moved_over_0.15_angstrom": {"O21": [10.37, 10.3, 3.2], "O26": [1.22, 1.77, 3.8], "O31": [10.13, 2.19, 2.5], "O32": [8.73, 1.27, 4.33], "O41": [3.5, 6.43, 4.24], "O67": [2.14, 4.22, 4.05], "O84": [10.81, 0.35, 5.71], "Zr96": [4.53, 5.36, 5.56], "Zr106": [8.17, 2.39, 1.61]}}, {"charge": "+1", "unpaired_electrons": 1, "carriers": "on or beside the defect", "lowest_of_the_charges_tried_at_fermi_levels": "above 2.92 eV and below 3.61 eV", "formation_energy_in_r2scan_ev": 3.02, "correction_included_in_hse06_ev": 0.09, "bonds_of_the_added_W": "O at 1.78, O at 1.90, O at 1.93, O at 1.97, O at 1.98 Å", "atoms_with_most_spin": [{"atom": "W110", "spin": 0.73}], "other_minima": [{"uncorrected_energy_over_this_in_hse06_ev": 0.34, "unpaired_electrons": 1}], "unpaired_electrons_tried_in_either_method": [1], "starts": {"HSE06": 3, "r²SCAN": 11}, "largest_force_ev_per_angstrom": 0.013, "relaxed_positions_of_atoms_that_moved_over_0.15_angstrom": {"O26": [1.23, 1.86, 3.83], "O31": [10.17, 2.23, 2.47], "O41": [3.51, 6.46, 4.23], "O67": [2.15, 4.27, 4.09], "Zr96": [4.5, 5.33, 5.54]}}, {"charge": "0", "unpaired_electrons": 2, "carriers": "on or beside the defect", "lowest_of_the_charges_tried_at_fermi_levels": "above 3.61 eV and below 3.62 eV", "formation_energy_in_r2scan_ev": 5.72, "bonds_of_the_added_W": "O at 1.91, O at 1.94, O at 1.97, O at 2.00, O at 2.08 Å", "atoms_with_most_spin": [{"atom": "W110", "spin": 1.45}, {"atom": "O21", "spin": 0.1, "from_the_added_atom_angstrom": 1.9, "bonds": "W at 1.91, Zr at 2.18, Zr at 2.27 Å"}], "other_minima": [{"uncorrected_energy_over_this_in_hse06_ev": 0.01, "unpaired_electrons": 0}], "unpaired_electrons_tried_in_either_method": [0, 2], "starts": {"HSE06": 2, "r²SCAN": 15}, "largest_force_ev_per_angstrom": 0.025, "relaxed_positions_of_atoms_that_moved_over_0.15_angstrom": {"O21": [10.38, 10.04, 3.46], "O26": [1.27, 1.91, 3.77], "O67": [2.19, 4.3, 4.13]}}, {"charge": "−1", "unpaired_electrons": 1, "carriers": "on or beside the defect", "lowest_of_the_charges_tried_at_fermi_levels": "above 3.62 eV", "formation_energy_in_r2scan_ev": 8.59, "correction_included_in_hse06_ev": 0.06, "bonds_of_the_added_W": "O at 1.93, O at 1.94, O at 1.97, O at 2.03, O at 2.07 Å", "atoms_with_most_spin": [{"atom": "W110", "spin": 0.68}], "other_minima": [{"uncorrected_energy_over_this_in_hse06_ev": 0.7, "unpaired_electrons": 3}], "unpaired_electrons_tried_in_either_method": [1, 3], "starts": {"HSE06": 3, "r²SCAN": 14}, "largest_force_ev_per_angstrom": 0.02, "relaxed_positions_of_atoms_that_moved_over_0.15_angstrom": {"Al5": [2.12, 6.94, 0.0], "Al14": [1.02, 4.31, 7.27], "Al16": [10.74, 0.19, 9.19], "O21": [10.2, 10.18, 3.51], "O24": [5.98, 7.33, 5.39], "O31": [10.14, 2.67, 2.72], "O38": [1.83, 5.96, 2.17], "O43": [9.23, 2.73, 10.56], "O45": [0.35, 7.06, 0.25], "O47": [2.78, 8.55, -0.02], "O50": [1.95, 10.14, 2.09], "O51": [0.87, 1.17, 10.48], "O56": [3.31, 3.78, 6.53], "O69": [0.06, 7.59, 3.11], "O70": [9.6, 10.11, 7.98], "O72": [9.23, 0.2, 10.22], "O76": [1.9, 3.51, 8.6], "O78": [2.3, 6.28, 8.79], "O86": [2.83, 8.66, 7.71], "Zr93": [3.81, 9.94, 1.36], "Zr96": [4.19, 5.13, 5.4], "Zr97": [0.16, 10.52, 1.56], "Zr99": [10.13, 8.26, 9.63], "Zr106": [8.22, 2.43, 1.9], "W110": [10.47, 1.12, 3.82]}}]}